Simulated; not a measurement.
{"formula": "CuAlTe2", "space_group": "I-42d", "property": "point defect", "of": {"defect": "Cu vacancy"}, "method": {"name": "r²SCAN+rVV10 supercell at one k-point, searched from several starting structures in PBEsol, corrected for its size, and set against HSE06's band edges", "program": "VASP 6.6.1, with our DFT code for the band edges and the permittivity, and pydefect 0.10.1 for the correction", "known_error": "This sort of defect wasn't checked systematically, but donors' levels deeper than 0.1 eV were 0.4 eV from measured ones on average, and anion vacancies' 0.6 eV; formation energies were 0.5 eV off for Schottky and Frenkel pairs, nearly all in halides, and a like calculation of neutral oxygen vacancies was 0.8 eV off."}, "notes": ["Charges from +1 to −1 were calculated, in a supercell of 48 atoms whose images lie 11.2 Å apart. There, at one mean-value k-point, away from Γ, VASP relaxed six defect structures with PBEsol, and then, with r²SCAN+rVV10, the best at each charge that the defect held. A relaxation stops, often at its first step in the second functional, once it is predicted to gain under 4 meV more in the first or 8 meV in the second, and that gain is counted. One that runs out of steps may have up to 50 meV left. The size correction (after Kumagai and Oba) uses a static permittivity of 9.9 to 10.3 by axis.", "The remaining notes are on the crystal's structure and ground state.", "r²SCAN+rVV10 puts Cu's and Ag's filled d levels too high, so such a compound's gap is typically 0.6 to 1.1 eV too narrow, and can close.", "With spin–orbit coupling a gap in r²SCAN+rVV10 is usually too narrow, so it needn't be nearer the real one than the gap without."], "values": {"host_band_gap_eV": 2.26, "stable_charges": [0, -1], "transition_levels": [{"charges": "0/-1", "above_valence_band_eV": 0.06, "below_conduction_band_eV": 2.21, "kind": "shallow acceptor"}], "formation_energy_with_fermi_level_at_valence_band_top_eV": {"0": 0.49, "-1": 0.54}, "formation_energy_with_fermi_level_in_mid_gap_eV": -0.59, "growth_for_these_energies": {"favours_the_defect": "most", "chemical_potentials_from_elements_at_0_K_eV": {"Cu": -0.27}, "in_equilibrium_with": ["elemental Te", "solid CuAl₅Te₈ (structure by analogy)"]}, "opposite_growth": {"chemical_potentials_from_elements_at_0_K_eV": {"Cu": 0.0}, "in_equilibrium_with": ["elemental Cu"], "adds_to_formation_energy_eV": 0.27}}, "structure": {"cell": {"a": 6.014, "c": 11.955}, "sites": [["Cu", "4a", 0, 0, 0], ["Al", "4b", 0, 0, 0.5], ["Te", "8d", 0.2408, 0.25, 0.125]], "relaxed_in": "r²SCAN+rVV10", "starting_structure": "a calculated one from the Materials Project"}, "ground_state": {"method": "r²SCAN+rVV10", "program": "our DFT code", "energy_above_hull_meV_per_atom": 0, "magnetic_order": "none"}, "notes_on_the_results": {"notes": ["Aligned by the mean electrostatic potential, HSE06's valence-band top lies 0.48 eV below r²SCAN+rVV10's, and its conduction-band bottom 0.07 eV above r²SCAN+rVV10's, whose gap is 1.71 eV with the supercell's settings. These values leave out spin–orbit coupling, which narrows the ground state's gap by 0.16 eV. Unless it is said below, a deep level stays put while those edges move, so its depth changes by that edge's shift.", "The level (0/−1) is shallow: no deeper state of its hole was found by a search that began in PBEsol, and a hydrogen-like model with a calculated band mass of 0.41 free-electron masses binds it by roughly 0.056 eV.", "At a charge of −1, its 4 nearest Te (at first 2.57 Å away) move about 0.1 Å inwards.", "With the Fermi level less than 1.72 eV below the conduction-band bottom its energy is below zero, so it would form until it had pushed the Fermi level back."]}, "run_times": {"this_property": ["Our DFT code, r²SCAN single point, 2 runs (8 atoms): 8 s (75 k-points) and 12 s (200 k-points) on 4 vCPUs (AMD EPYC).", "Our DFT code, r²SCAN single point with band energies, 3 runs (8 atoms): from 6 s (5×5×5 k-mesh, bands at 4 k-points) to 10 s (75 k-points, bands at 49 k-points) on 4 vCPUs (AMD EPYC), summing to 23 s.", "Our DFT code, HSE06 single point with band energies (8 atoms, 75 k-points, bands at 4 k-points): 73 s on 16 vCPUs (AMD EPYC).", "Our DFT code, r²SCAN DFPT Γ-point phonons, permittivity and Born charges with their ground state (8 atoms, 75 k-points, 7×7×7 k-mesh for the density and further k-points of its own for the field's response): 46 s on 16 vCPUs (AMD EPYC).", "pydefect, finite-size charge corrections, 5 runs: 3 s each on 4 vCPUs (AMD EPYC), summing to 15 s.", "Its runs, timed or not, include those on the perfect crystal, and any on an element, but not those behind its hull of competing phases."]}}